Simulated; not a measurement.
{"formula": "BaCaAuN", "space_group": "Cmcm", "property": "Mössbauer parameters", "of": {"nucleus": "197Au"}, "method": {"name": "r²SCAN", "program": "dft", "known_error": "Those of linear gold(I) were 11 to 38% too small, and those of square-planar gold(III) up to 1.9 mm/s off, most of all where the measured one is near zero."}, "notes": ["Spin–orbit coupling is left out, which can move the gradients at and beside Au. In our tests it moved some heavy elements' by next to nothing, and Bi's in Bi₂Se₃ by over half.", "The line was fitted to shifts from −1.47 to +2.45 mm/s, so one outside that range may be further off.", "The remaining notes are on the crystal's structure and ground state.", "The ground state's two gaps alone don't show whether spin–orbit coupling has inverted the bands."], "caution": "The crystal's structure or ground state is in some doubt; see the notes after the results.", "structure": {"cell": {"a": 3.842, "b": 19.836, "c": 4.98}, "sites": [["Ba", "4c", 0, 0.1056, 0.25], ["Ca", "4c", 0, 0.2778, 0.25], ["Au", "4c", 0, 0.4584, 0.25], ["N", "4c", 0, 0.7023, 0.25]], "relaxed_in": "r²SCAN", "starting_structure": "a calculated one, made by putting other elements into a structure from the Materials Project or the Crystallography Open Database and relaxing it with the learned potential PET-OMat"}, "values": {"sites": {"Au": {"isomer_shift_mm_per_s": null, "quadrupole_splitting_mm_per_s": 1.24, "Vzz_1e21_V_per_m2": 10.8, "asymmetry": 0.73, "Vzz_axis": "along a"}}}, "ground_state": {"method": "r²SCAN", "program": "dft", "energy_above_hull_meV_per_atom": 0, "magnetic_order": "none"}, "notes_on_the_results": {"notes": ["The parameters are for atoms at rest. Velocities are for the γ ray of 77.3 keV. The splitting has the sign of eQVzz, for the ground level's tabulated quadrupole moment Q of +547 mb (Stone, IAEA, INDC(NDS)-0833, 2021).", "At Au the isomer shift comes out as +7.45 mm/s.", "By Löwdin's projections in the DFT code, Au's d orbitals hold 9.77 electrons, and dxy + dx²−y² − (dxz + dyz)/2 − dz² is −0.01, with z along the axis of Vzz. These counts move charge from anions to cations, so they compare only between sites with like neighbours, and to about 0.03 electron. A positive imbalance makes Vzz more positive, but uneven p orbitals, which aren't counted, often outweigh it.", "The isomer shift is against a source in Pt, from the density at the nucleus by a straight line that is fitted to the measured shifts of 12 sites. It misses those by nearly a fifth of their range, so the shift isn't given as a value.", "The remaining notes are on the crystal's structure and ground state.", "In r²SCAN, a gap as narrow as this crystal's is often half the real one, or less."]}, "run_times": {"this_property": ["r²SCAN single point with electric field gradients (8 atoms, 200 k-points): 27 s on 4 vCPUs (Intel Xeon).", "r²SCAN single point (8 atoms, 200 k-points): 16 s on 4 vCPUs (AMD EPYC).", "Together these used 2.9 vCPU-minutes."]}}